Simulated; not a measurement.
{"formula": "BaSr5", "space_group": "C2/m", "property": "relaxed structure and formation energy", "method": {"name": "r²SCAN", "program": "dft", "known_error": "On alloys and other crystals with few anions or none in our tests, it missed measured formation enthalpies by 0.05 eV per atom and volumes by 1.5% on average. Its competing phases and elements may have used any of our builds. Put on one zero, their energies agreed within 0.13 meV per atom in nine of ten, but about one magnetic run in fifty ended in another state."}, "notes": ["A learned potential took the relaxation's first steps, and DFT finished it. No distortion of lower symmetry was looked for, except any that an order of spins or orbitals brings, so the crystal may be unstable against one.", "The hull is built from a list of measured and predicted phases of these elements, in the same method. Most of those were relaxed by a learned potential and then loosely by DFT, which in a few left the potential's cell as it was.", "The states at the Fermi level are averaged over about 0.1 eV.", "A label such as Sr1 counts that element's sites, in the structure's order.", "The formation energy is relative to bcc Ba and fcc Sr (ferromagnetic in r²SCAN, unlike the real metal; the moments lower that metal by about 8 meV per Sr atom)."], "caution": "Some of these results are doubtful; see the notes after them.", "structure": {"cell": {"a": 15.42, "b": 4.901, "c": 9.686, "beta": 108.32}, "sites": [["Ba", "2a", 0, 0, 0], ["Sr", "2c", 0, 0, 0.5], ["Sr", "4i", 0.3318, 0, 0.6607], ["Sr", "4i", 0.3299, 0, 0.1701]], "relaxed_in": "r²SCAN", "before_relaxation": {"source": "a calculated one from the Alexandria database", "space_group": "C2/m", "cell": {"a": 13.587, "b": 6.068, "c": 8.593, "beta": 108.53}, "sites": [["Ba", "2a", 0, 0, 0], ["Sr", "2c", 0, 0, 0.5], ["Sr", "4i", 0.3308, 0, 0.6636], ["Sr", "4i", 0.3339, 0, 0.1693]]}}, "values": {"formation_energy_eV_per_atom": -0.018, "energy_above_hull_meV_per_atom": 0, "cohesive_energy_eV_per_atom": 1.85, "band_gap_eV": 0.0, "states_at_fermi_level_per_eV_per_atom": 0.5, "unenhanced_sommerfeld_coefficient_mJ_per_K2_per_mol_of_atoms": 1.18, "density_g_per_cm3": 2.75, "volume_Å3_per_atom": 57.9, "magnetic_order": "none", "dimensions_of_bonding": 3, "is_polar": false, "nearest_neighbours_Å": {"Sr–Sr": 4.14, "Ba–Sr": 4.26}, "neighbours": {"Ba": "12 Sr (8 at 4.26 to 4.28 and 4 at 4.83 to 4.84 Å) and 2 Ba at 4.90 Å", "Sr1": "8 Sr (4 at 4.21 and 4 at 4.22 Å) and 2 Ba at 4.84 Å", "Sr2": "12 Sr (6 at 4.14 to 4.21 and 6 at 4.74 to 4.95 Å) and 2 Ba at 4.26 Å", "Sr3": "7 Sr (2 at 4.18, 4 at 4.22 and 1 at 4.74 Å) and 3 Ba (2 at 4.28 and 1 at 4.83 Å)"}, "lowest_mixture_of_other_formulas": [{"formula": "BaSr17", "space_group": "C2/m", "share_of_atoms": 0.863, "formation_energy_eV_per_atom": -0.006, "structure_is_by_analogy": true}, {"formula": "Ba13Sr2", "space_group": "P-1", "share_of_atoms": 0.137, "formation_energy_eV_per_atom": -0.022, "structure_is_from": "Alexandria"}], "energy_above_that_mixture_meV_per_atom": -9}, "notes_on_the_results": {"notes": ["The crystal's relaxation moved far from the starting structure.", "Another structure of this formula, one from Alexandria in space group C2/m too, with much the same sites, lies 28 meV per atom above the crystal.", "No lower state came from starting with parallel or opposed spins. No moments are counted, by the atomic spheres and the net moment, but the run that gives its energy is spin-polarised, which the real crystal may not be. Its spin density's absolute value adds up to 0.50 μB per atom. Other results here may be for a state without spin."]}, "run_times": {"relaxation_and_ground_state": ["The learned potential PET-MAD, first guess at the structure, which DFT may not use (6 atoms): 11 s on 4 vCPUs (AMD EPYC).", "r²SCAN single point, 15 runs (6 atoms): from 11 s (108 k-points, light settings) to 2.2 min (108 k-points, spin-polarised, light settings) on 4 vCPUs (AMD EPYC), summing to 17 min.", "r²SCAN relaxation, 5 runs (6 atoms): from 8 s (120 k-points, 5 steps) to 5.9 min (288 k-points, spin-polarised, 17 steps) on 16 vCPUs (AMD EPYC), summing to 13 min.", "r²SCAN single point with band energies, 3 runs (6 atoms, bands at 215 k-points): from 12 s (120 k-points) to 58 s (288 k-points, spin-polarised) on 16 vCPUs (AMD EPYC), summing to 82 s.", "Together these used 5.0 vCPU-hours."]}}